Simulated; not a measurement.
{"formula": "Pd4PtAu7", "space_group": "P-3m1", "property": "optical response and colour of a metal", "method": {"name": "r²SCAN", "program": "dft", "known_error": "In our tests on 21 metals, its reflectance near 633 nm missed the measured one by 4 percentage points in the median, but by 19 to 28 in copper, TiN and AuAl₂, and in an earlier test by 38 in VN."}, "notes": ["The spectrum is that of independent particles, without local fields or spin–orbit coupling. The free electrons' damping isn't calculated, but taken as 0.1 eV. The transitions between bands are smeared by 0.1 eV, and their lifetimes, which would smooth peaks and dips, are left out.", "A reflectance is a flat surface's at normal incidence, and the colour is that of its mirror reflection in daylight. They and ε are means over polarisations. The film is free-standing and has that mean ε, and the sunlight is AM1.5G. The sphere is far smaller than the wavelength, and a value for a range is a mean over photon energy.", "r²SCAN puts the filled d bands of Au too high, so any transitions from them begin too low, in a true metal by some tenths of an eV.", "The lowest plasmon is taken as the first energy at which ε₁ rises through zero with an ε₂ under 2, or under 5 if that zero is sharp. The strongest peak of energy loss can lie far higher. Over 8 eV ε₁ often grazes zero, so the plasmon can be many eV wide, and another zero could have counted. Its energy hasn't been tested against measurement."], "structure": {"cell": {"a": 2.858, "c": 27.845}, "sites": [["Pd", "2d", "1/3", "2/3", 0.1661], ["Pd", "2d", "1/3", "2/3", 0.4176], ["Pt", "1a", 0, 0, 0], ["Au", "1b", 0, 0, 0.5], ["Au", "2c", 0, 0, 0.2481], ["Au", "2d", "1/3", "2/3", 0.6646], ["Au", "2d", "1/3", "2/3", 0.916]], "relaxed_in": "r²SCAN", "starting_structure": "a calculated one from the Alexandria database"}, "values": {"unscreened_plasma_energy_of_free_electrons_eV": 6.24, "polarisation_of_plasmon_and_onset": "none, as they are those of the mean ε", "lowest_plasmon_eV": 23.47, "interband_onset_eV": null, "reflectance_percent": {"450 nm": 57, "550 nm": 61, "633 nm": 66, "650 nm": 66}, "permittivity_at_633_nm": {"ε1": -10, "ε2": 16}, "interband_ε2": {"0.5 eV": 48, "0.75 eV": 44, "1 eV": 39, "1.25 eV": 29, "1.5 eV": 22, "2 eV": 15, "3 eV": 9.7, "5 eV": 4.9}, "plasmonic_quality_−ε1/ε2_at_633_nm": 0.64, "colour_CIELAB": {"L*": 83, "a*": 1, "b*": 4, "C*": 5}, "sunlight_absorbed_by_an_opaque_piece_percent": 31, "daylight_through_a_10_nm_film_percent": 28, "width_of_hyperbolic_range_eV": 0.0, "absorption_of_a_small_sphere_in_water_um2_per_um3": {"400 to 700 nm": 20, "700 to 1350 nm": 3.9}, "mean_interband_ε2_from_800_to_2500_nm": 36}, "ground_state": {"method": "r²SCAN", "program": "dft", "energy_above_hull_meV_per_atom": 46, "magnetic_order": "none"}, "notes_on_the_results": {"notes": ["The free electrons' plasma energy is 6.24 eV (6.3 across c and 6.2 along c). The mean ε₁ first rises through zero at 5.59 eV, but with an ε₂ of 4.5 that is too damped to count as a plasmon. With such a loss a zero counts only if its width is under a fifth of its energy, and this one's width is more than that energy. The lowest zero that is sharp, or has little loss, is the plasmon at 23.47 eV.", "The mean ε₂ of the transitions between bands is already over 1 at 0.3 eV, the lowest energy that is looked at, so no onset is given. A clear window, in which it stays under 1 just above the plasmon, is looked for only where the plasmon lies under 5 eV.", "At 633 nm, depending on the polarisation, it reflects 64% across c and 68% along c, a contrast of 4 points.", "The absorption of a small sphere of it in water has no strong, clear peak between 0.5 and 5 eV, but rises to 80 μm² per μm³ by 5 eV. The sphere's plasmon needs ε₁ near −3.5 and a small ε₂.", "From 5.42 eV to 5.64 eV, ε₁ is negative for one polarisation and positive for another. But to count as hyperbolic it has to be larger in size than ε₂ in both, and no such range is 0.05 eV wide. Within that stretch it comes nearest at 5.54 eV, where ε is −0.17 + 4.6i across c and 0.15 + 4.4i along c."]}, "run_times": {"this_property": ["r²SCAN single point with independent-particle optics (12 atoms, 441 k-points, 203 bands, k·p interpolation between the k-points): 6.3 min on 4 vCPUs (Intel Xeon)."]}}